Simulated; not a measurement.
{"formula": "CuHg(SeO3)2", "space_group": "P2_1/c", "property": "relaxed structure and ground state", "method": {"name": "AM05", "program": "VASP 6.6.1", "in_general": "The crystal is relaxed with density functional theory in VASP, a plane-wave PAW code, using AM05, a GGA functional, with spin. DFT starts from a learned potential's guess (PET-MAD or PET-OMat) where that lies near the starting structure, and from the starting structure too where the guess goes far. A few collinear magnetic orders are tried wherever a moment survives, and the relaxation keeps the starting symmetry unless such an order lowers it. All this is at 0 K, for perfectly ordered crystals, without zero-point energy, spin–orbit coupling, a Hubbard U or long-range dispersion forces. VASP gives the energies, forces and stresses, and our own optimiser moves the atoms and the cell, with the stress corrected for the finite cutoff."}, "structure": {"cell": {"a": 7.613, "b": 12.679, "c": 7.866, "beta": 100.24}, "sites": [["Cu", "4e", 0.2097, 0.1148, 0.4704], ["Hg", "4e", 0.2833, 0.0987, 0.0002], ["Se", "4e", 0.0253, 0.7119, 0.7583], ["Se", "4e", 0.4229, 0.5718, 0.1633], ["O", "4e", 0.0045, 0.6573, 0.9524], ["O", "4e", -0.0204, 0.609, 0.6109], ["O", "4e", 0.1709, 0.2169, 0.2856], ["O", "4e", 0.317, 0.0462, 0.6809], ["O", "4e", 0.3617, 0.0327, 0.3451], ["O", "4e", 0.4544, 0.6073, 0.3812]], "relaxed_in": "AM05", "starting_structure": "a measured one from the Crystallography Open Database", "before_relaxation": {"space_group": "P2_1/c", "cell": {"a": 7.583, "b": 10.367, "c": 7.413, "beta": 95.01}, "sites": [["Cu", "4e", 0.1831, 0.082, 0.4806], ["Hg", "4e", 0.2398, 0.055, 0.0091], ["Se", "4e", 0.0682, 0.7185, 0.7444], ["Se", "4e", 0.4515, 0.6086, 0.1905], ["O", "4e", 0.0391, 0.6163, 0.9184], ["O", "4e", 0.0493, 0.6152, 0.5646], ["O", "4e", 0.1355, 0.2121, 0.2869], ["O", "4e", 0.293, 0.0078, 0.7077], ["O", "4e", 0.3685, 0.0153, 0.3411], ["O", "4e", 0.4971, 0.6423, 0.4134]]}}, "values": {"volume_Å3_per_atom": 18.68, "density_g_per_cm3": 4.61, "band_gap_eV": 0.8, "least_direct_gap_eV": 0.81, "magnetic_order": "antiferromagnetic", "net_spin_moment_μB_per_formula_unit": 0.0, "largest_atomic_spin_moment_μB": 0.56}, "measured": ["Measured at an unlisted temperature: a = 7.583 Å, b = 10.367 Å, c = 7.413 Å and β = 95.01° (Cao et al., Dalton Transactions, 2015; COD 7035128). The relaxed volume is 28.7% larger. In the measured cell, the relaxed fractional coordinates put the farthest atom 0.66 Å from its measured place. One Cu atom's 5 nearest O in the measured crystal lie at a mean of 2.04 Å, and in the relaxed one the same atoms lie at a mean of 2.30 Å. One Hg atom's 5 nearest O in the measured crystal lie at a mean of 2.36 Å, and in the relaxed one the same atoms lie at a mean of 2.65 Å. Either the calculation or the measurement may be at fault, since published coordinates are often much less sure than the cell."], "notes_on_the_results": {"notes": ["Relaxed CuHg(SeO₃)₂: space group P2_1/c, 40 atoms in the primitive cell, 18.68 Å³ per atom, 4.61 g/cm³", "Neighbours: Cu has 4 O (2 at 1.92, 1 at 1.93 and 1 at 1.95 Å) [CuO₄, with angles of 90 to 160°]. Hg has 4 O (2 at 2.04 to 2.05 and 2 at 2.65 to 2.80 Å, the nearest two 173° apart) [HgO₄, with angles of 63 to 173°; 2 more O at 2.92 to 2.95 Å]. Se1 and Se2 have 3 O at 1.71 to 1.75 Å [SeO₃ trigonal pyramid]. O1 and O3 have 1 Se at 1.71 to 1.73 Å and 1 Cu at 1.92 to 1.93 Å (Se–O–Cu 121 to 128°). O2 and O6 have 1 Se at 1.74 to 1.75 Å and 1 Hg at 2.04 to 2.05 Å (Se–O–Hg 113°). O4 and O5 have 1 Se at 1.72 Å, 1 Cu at 1.92 to 1.95 Å (Se–O–Cu 117 to 121°) and 1 Hg at 2.65 to 2.80 Å. The shortest Cu–Hg distance is 3.68 Å.", "The strongest bonds, judged by their lengths, form layers, and the shortest contact between those is O–O at 3.31 Å.", "DFT ends in this structure from a learned potential's guess, which lay near the starting structure.", "Elemental O couldn't be calculated in AM05, so there is no formation energy.", "Magnetism: undecided, since a search that included doubled cells couldn't be completed, and an order in one may lie lower. The results here are for the lowest order that was found without doubling the cell, which is antiferromagnetic, with no net moment. Spins are opposed in all of the Cu–Cu pairs at 4.41 Å and in none at 5.22 Å. The spins form alternating (100) layers, 3.1 to 4.4 Å apart. The moments within atomic spheres, whose radii are about 0.4 of each atom's shortest bond and so grow with it, are Cu ±0.56, O1 ±0.09, O3 ±0.08, O4 ±0.06, O5 ±0.08 μB.", "This is the lowest state found from 13 collinear starts (one more did not converge). On one structure close to the final one, rougher runs with fewer k-points give the states these energies in meV per Cu, by the share of Cu–Cu pairs that are opposed: this order (all at 4.41 Å, none at 5.22 Å and all at 5.24 Å), −10.2; all at 4.41 Å, all at 5.22 Å and all at 5.24 Å, −6.3; parallel, 0; none at 4.41 Å, all at 5.22 Å and none at 5.24 Å, +4.1. With each relaxed and with the full k-points, this state lies 9.2 meV per Cu below parallel spins.", "Band gap (AM05): 0.80 eV, indirect, from the zone-boundary point k = (0.5, 0, 0) to the zone-boundary point k = (0, 0.5, 0). The least direct gap is 0.81 eV, at the zone-boundary point k = (0.5, 0.5, 0). Here k is in the reciprocal axes of the conventional cell."]}, "run_times": {"this_calculation": ["The learned potential PET-MAD, first guess at the structure, which DFT may not use (40 atoms): 31 s on 4 vCPUs (AMD EPYC).", "VASP, AM05 single point, 25 runs: from 2.8 min (40 atoms, 24 k-points, spin-polarised, light settings) to 9.0 h (80 atoms, 6 k-points, spin-polarised, light settings) on 32 vCPUs, summing to 65 h.", "The learned potential PET-OMat, finite-difference Hessian to precondition DFT's relaxation, 8 runs: from 13 s (40 atoms) to 30 s (80 atoms) on 4 vCPUs, summing to 2.4 min.", "VASP, AM05 relaxation, 5 runs (40 atoms, spin-polarised): from 2.3 h (16 k-points, 3 steps) to 7.9 h (32 k-points, 7 steps) on 32 vCPUs, summing to 28 h.", "VASP, AM05 relaxation, unfinished, 3 runs (spin-polarised): from 5.0 h (80 atoms, 16 k-points) to 10 h (40 atoms, 24 k-points) on 32 vCPUs (AMD EPYC), summing to 25 h.", "VASP, AM05 single point with band energies (40 atoms, 36 k-points, bands at 132 k-points, spin-polarised): 5.2 h on 32 vCPUs (AMD EPYC).", "Together these used 3953 vCPU-hours."]}}